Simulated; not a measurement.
{"formula": "Bi2O2S", "space_group": "P-3m1", "property": "quasiparticle band gap", "method": {"name": "G₀W₀ from r²SCAN, without phonons or spin–orbit coupling, but for the values that name the coupling", "program": "dft", "known_error": "In our tests on nine simple compounds of Tl, Pb or Bi, G₀W₀ from r²SCAN was 0.3 eV too wide on average with spin–orbit coupling."}, "notes": ["For the gap with spin–orbit coupling, each band edge is moved as the coupling moves it in r²SCAN.", "The DFT code gives the quasiparticle levels, and our own scripts extrapolate them in plane waves and k-points and interpolate them onto a denser mesh of k-points.", "Coordinates of k are in the reciprocal axes of the conventional cell."], "caution": "The crystal's structure or ground state is in some doubt; see the notes after the results.", "values": {"band_gap_eV": 2.39, "gap_type": "indirect", "valence_top_at": "Γ", "conduction_bottom_at": "near k = (0.19, 0.19, 0)", "least_direct_gap_eV": 2.79, "least_direct_gap_at": "near k = (0.22, 0.22, 0)", "numerical_error_eV": 0.08, "quasiparticle_weight_at_valence_top": 0.76, "quasiparticle_weight_at_conduction_bottom": 0.81, "gap_between_the_same_states_in_r²SCAN_eV": 1.95, "gap_between_the_same_states_with_bare_exchange_eV": 7.5, "band_gap_with_spin_orbit_eV": 1.86, "conduction_bottom_with_spin_orbit_at": "A", "least_direct_gap_with_spin_orbit_eV": 1.99}, "structure": {"cell": {"a": 3.964, "c": 6.794}, "sites": [["Bi", "2d", "1/3", "2/3", 0.2788], ["O", "2d", "1/3", "2/3", 0.6205], ["S", "1a", 0, 0, 0]], "relaxed_in": "r²SCAN", "starting_structure": "a calculated one from the Open Quantum Materials Database"}, "ground_state": {"method": "r²SCAN", "program": "dft", "energy_above_hull_meV_per_atom": 40, "band_gap_eV": 1.95, "band_gap_with_spin_orbit_eV": 1.46, "magnetic_order": "none"}, "notes_on_the_results": {"notes": ["On 72 k-points, with the screening and the empty bands cut off at 100 eV, G₀W₀'s gap is an unconverged 2.07 eV. Extrapolating the mesh, from 32 and 72 points, changes that by +0.03 eV. Extrapolating the basis, by runs with harder PAW files and cutoffs of up to 400 eV on a coarser mesh, and by a remainder that is fitted to higher cutoffs in small cells, changes it by +0.29 eV. An edge lies between the mesh's points, where the correction is interpolated. The numerical error is about ±0.08 eV, mostly from the basis.", "The remaining notes are on the crystal's structure and ground state.", "The crystal lies 40 meV per atom above another structure of this formula, one from the Materials Project in space group Pnnm."]}, "run_times": {"this_property": ["G₀W₀@r²SCAN quasiparticle energies with their ground state, 5 runs (5 atoms): from 3 s (2×2×2 k-mesh, 234 bands, 100 eV screening cutoff) to 13 s (2×2×2 k-mesh, 912 bands, 260 eV screening cutoff) on 4 vCPUs (AMD EPYC), summing to 38 s.", "G₀W₀@r²SCAN quasiparticle energies with their ground state (5 atoms, 2×2×2 k-mesh, 1,711 bands, 400 eV screening cutoff): 20 s on 16 vCPUs (Intel Xeon).", "r²SCAN single point with band energies, 2 runs (5 atoms, 144 k-points): 3 s (bands at 14 k-points) and 3 s (bands at 2 k-points) on 4 vCPUs (AMD EPYC).", "r²SCAN+SOC single point with band energies (5 atoms, 144 k-points, with a search for the band edges over many further k-points): 4 s on 16 vCPUs (Intel Xeon).", "Together these used 9.3 vCPU-minutes."]}}